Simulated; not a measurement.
{"formula": "Bi2MoO6", "space_group": "Pca2_1", "property": "refractive index and optical absorption", "method": {"name": "r²SCAN by independent particles, moved to HSE06's gap, without excitons, local fields, phonons or spin–orbit coupling", "program": "dft", "known_error": "In our tests on 54 crystals with direct gaps over 1.2 eV, it missed the refractive index measured below the gap by 3% on average, while Abbe numbers were about a quarter too high, and absorption near the edge was often only half the measured."}, "notes": ["If p, d or f levels of Bi form a band edge, spin–orbit coupling mixes them, which can brighten a weak or forbidden transition, though not one that parity forbids, and can shrink the spread between polarisations.", "The onsets share the error of HSE06's gap. In our tests on 25 oxides of early transition metals to which it gave 2 to 4 eV, HSE06 missed the measured gap, mostly an edge of absorption, by 0.4 eV on average, and was usually too wide.", "Coordinates of k are in the reciprocal axes of the conventional cell."], "caution": "The crystal's structure or ground state is in some doubt; see the notes after the results.", "structure": {"cell": {"a": 5.54, "b": 16.318, "c": 5.551}, "sites": [["Bi", "4a", 0.0256, 0.0772, 0.0126], ["Bi", "4a", 0.0234, 0.5771, 0.5], ["Mo", "4a", 0.0073, 0.7496, 0.9806], ["O", "4a", 0.0723, 0.6431, 0.8836], ["O", "4a", 0.0816, 0.1445, 0.4004], ["O", "4a", 0.1973, 0.272, 0.7145], ["O", "4a", 0.2228, 0.7713, 0.6375], ["O", "4a", 0.2352, -0.0003, 0.7257], ["O", "4a", 0.2356, 0.4997, 0.211]], "relaxed_in": "r²SCAN", "starting_structure": "a measured one from the Crystallography Open Database"}, "values": {"refractive_index_at_long_wavelengths": 2.39, "electronic_permittivity": 5.72, "refractive_index_at_589_nm": 2.49, "refractive_index_at_589_nm_by_polarisation": {"along a": 2.52, "along b": 2.54, "along c": 2.43}, "birefringence_at_long_wavelengths": 0.09, "birefringence_at_589_nm": 0.115, "abbe_number": 18, "onset_of_direct_absorption_at_1_per_μm_eV": 3.54, "onset_above_band_gap_eV": 0.34, "onset_of_direct_absorption_at_10_per_μm_eV": 4.08, "direct_absorption_at_589_nm_per_μm": 0, "efficiency_of_an_ideal_solar_cell_0.5_μm_thick_by_direct_absorption_percent": 1.4}, "measured": ["The measured optical gap is 2.73 eV, from a Tauc plot for direct transitions, at an unstated temperature, by diffuse reflectance, on a powder of nanoparticles, taken here to be of the form with space group Pca2_1 (Tsay et al., Molecules, 2024).", "A measured optical gap includes the effect of vibrations, which usually narrow it, by as much as 1 eV in the widest gaps. The exciton's binding lowers it too, and only some calculations include that. It can lie above a calculated one where the gap is indirect or forbidden, or where it is read from a Tauc plot, which depends on the kind of transition that is assumed."], "ground_state": {"method": "r²SCAN", "program": "dft", "energy_above_hull_meV_per_atom": 0, "magnetic_order": "none"}, "notes_on_the_results": {"notes": ["Every transition is moved up by 0.81 eV, which makes the least direct gap 3.24 eV, as in HSE06. The band gap in HSE06 is 3.21 eV, and without phonons nothing is absorbed between the two.", "The transition across r²SCAN's least direct gap, at a point near k = (0.16, 0, 0), is weak: its Kane energy 2|p|²/m is 0.02 eV, as a mean over polarisations (0.05 along a, 0.00 along b and 0.01 along c). The first transition at that point whose mean Kane energy is 1 eV or more lies 1.56 eV higher.", "Direct absorption that is under 1 per μm, but can still matter in a thick piece, begins at the least direct gap of 3.24 eV.", "Some polarisation reaches 1 per μm at 3.41 eV, and at 3.70 eV all of them do, a spread of 0.29 eV. By axis, it is first reached at 3.41 eV along a, 3.58 eV along b and 3.70 eV along c.", "Up to 10 eV, the mean ε₂, smoothed, has peaks of 8.8 at 6.1 eV and 7.6 at 8.5 eV.", "The remaining notes are on the crystal's structure and ground state.", "Only estimates put some other structures of this formula higher, so one may still be lower. They rest partly on a stored DFT result in the DFT code's r²SCAN+rVV10, shifted by a fit to the scale of the DFT code's r²SCAN, and partly on a structure that a learned potential relaxed, and DFT didn't.", "Without spin–orbit coupling, a wide gap in r²SCAN of an oxide of Bi is typically within about 10% of the measured edge of absorption."]}, "run_times": {"this_property": ["HSE06 single point with band energies (36 atoms, 18 k-points, bands at 2 k-points): 87 s on 16 vCPUs (AMD EPYC).", "r²SCAN single point with independent-particle optics, 2 runs (36 atoms, 32 k-points): 74 s (1 k-point for the optics, 71 empty bands) and 18 min (128 empty bands) on 4 vCPUs (AMD EPYC).", "Together these used 99 vCPU-minutes."]}}